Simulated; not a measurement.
{"formula": "Ni2FeSe4", "space_group": "C2/m", "property": "Bader charges", "method": {"name": "r²SCAN, with Bader's analysis of the density", "program": "our DFT code", "known_error": "In our tests on over 100 crystals, our DFT code's and VASP's mean charges of an element differed by 0.01 e in the median, and by about 0.3 e at most, in perchlorates, where our DFT code's match a calculation with all the electrons."}, "notes": ["Sites are numbered by element in the order of the structure's list, and are given only where an element's atoms differ by 0.05 e or more.", "A Bader charge is not an oxidation state: in a salt it's usually smaller, and in an alloy it also counts how the atoms share the space.", "Our own script averages the atoms' charges, and gives any maximum of the density on a bond between two like atoms of a non-metal or metalloid to those atoms.", "Electrons between the atoms, as in an electride, count as an atom's unless the density has a maximum there.", "The remaining notes are on the crystal's structure and ground state.", "A real form can lie above another if it is made at high pressure or temperature. DFT can also misrank two forms, as r²SCAN puts rutile above anatase, and hcp Co above bcc.", "A non-collinear magnetic order, of which none was calculated, may be lower.", "Without a U, r²SCAN can turn an insulating sulfide or selenide with moments into a metal, as r²SCAN did GaV₄S₈ in our tests, though most such metals had no gap in HSE06 either.", "r²SCAN can give a metal moments that are too large, or that the real one lacks, and can choose the wrong order."], "caution": "The crystal's structure or ground state is in some doubt; see the notes after the results.", "values": {"mean_charges_e": {"Ni": 0.58, "Fe": 1.01, "Se": -0.54}, "charges_of_unlike_sites_e": {"Se1": -0.48, "Se2": -0.61}, "mean_basin_volumes_Å3": {"Ni": 10.8, "Fe": 10.8, "Se": 23.1}}, "structure": {"cell": {"a": 12.663, "b": 3.611, "c": 6.262, "beta": 119.21}, "sites": [["Ni", "4i", 0.2586, 0, 0.2729], ["Fe", "2a", 0, 0, 0], ["Se", "4i", 0.1264, 0, 0.4553], ["Se", "4i", 0.3645, 0, 0.0294]], "relaxed_in": "r²SCAN", "starting_structure": "a calculated one from the Alexandria database"}, "ground_state": {"method": "r²SCAN", "program": "our DFT code", "energy_above_hull_meV_per_atom": 48, "magnetic_order": "ferrimagnetic"}, "notes_on_the_results": {"notes": ["The remaining notes are on the crystal's structure and ground state.", "The crystal's relaxation moved far from the starting structure.", "The crystal's relaxation began in space group P-1 with 7 atoms in the primitive cell, and ended within 0.03 Å of the higher symmetry of space group C2/m.", "Another structure of this formula, one built by analogy in space group Fd-3m, lies 44 meV per atom below the crystal."]}, "run_times": {"this_property": ["Our DFT code, r²SCAN single point with Bader charges (7 atoms, 768 k-points, spin-polarised): 2.8 min on 16 vCPUs (Intel Xeon)."]}}